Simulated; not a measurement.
{"formula": "Sr3Pt4As4", "space_group": "Immm", "property": "optical response and colour of a metal", "method": {"name": "r²SCAN", "program": "dft", "known_error": "In our tests on 21 metals, its reflectance near 633 nm missed the measured one by 4 percentage points in the median, but by 19 to 28 in copper, TiN and AuAl₂, and in an earlier test by 38 in VN."}, "notes": ["The spectrum is that of independent particles, without local fields or spin–orbit coupling. The free electrons' damping isn't calculated, but taken as 0.1 eV. The transitions between bands are smeared by 0.1 eV, and their lifetimes, which would smooth peaks and dips, are left out.", "A reflectance is a flat surface's at normal incidence, and the colour is that of its mirror reflection in daylight. They and ε are means over polarisations. The film is free-standing and has that mean ε, and the sunlight is AM1.5G. The sphere is far smaller than the wavelength, and a value for a range is a mean over photon energy. The dip is the lowest clear local minimum from 390 to 750 nm, and its place is only rough.", "The lowest plasmon is taken as the first energy at which ε₁ rises through zero with an ε₂ under 2, or under 5 if that zero is sharp. The strongest peak of energy loss can lie far higher. Over 8 eV ε₁ often grazes zero, so the plasmon can be many eV wide, and another zero could have counted. Its energy hasn't been tested against measurement."], "values": {"unscreened_plasma_energy_of_free_electrons_eV": 3.53, "least_unscreened_plasma_energy_over_polarisations_eV": 2.44, "polarisation_of_plasmon_and_onset": "along a", "lowest_plasmon_eV": 13.38, "interband_onset_eV": null, "reflectance_percent": {"450 nm": 34, "550 nm": 49, "633 nm": 52, "650 nm": 53}, "permittivity_at_633_nm": {"ε1": -3.9, "ε2": 13}, "dip_in_reflectance": {"wavelength_nm": 430, "reflectance_percent": 32}, "interband_ε2": {"0.5 eV": 40, "0.75 eV": 28, "1 eV": 21, "1.25 eV": 24, "1.5 eV": 21, "2 eV": 12, "3 eV": 7.2, "5 eV": 5.9}, "plasmonic_quality_−ε1/ε2_at_633_nm": 0.3, "colour_CIELAB": {"L*": 75, "a*": -1, "b*": 15, "C*": 15}, "sunlight_absorbed_by_an_opaque_piece_percent": 48, "daylight_through_a_10_nm_film_percent": 41, "width_of_hyperbolic_range_eV": 0.0, "absorption_of_a_small_sphere_in_water_um2_per_um3": {"400 to 700 nm": 24, "700 to 1350 nm": 7.3}, "mean_interband_ε2_from_800_to_2500_nm": 25}, "structure": {"cell": {"a": 4.459, "b": 4.555, "c": 24.214}, "sites": [["Sr", "2a", 0, 0, 0], ["Sr", "4j", 0.5, 0, 0.1486], ["Pt", "4i", 0, 0, 0.4437], ["Pt", "4j", 0.5, 0, 0.2973], ["As", "4i", 0, 0, 0.2486], ["As", "4j", 0.5, 0, 0.4023]], "relaxed_in": "r²SCAN", "starting_structure": "a calculated one from the Alexandria database"}, "ground_state": {"method": "r²SCAN", "program": "dft", "energy_above_hull_meV_per_atom": 74, "magnetic_order": "none"}, "notes_on_the_results": {"notes": ["The free electrons' plasma energy is 3.53 eV (4.4 along a, 3.4 along b and 2.4 along c). The plasmon is given for light polarised along a, where the crystal conducts best. That polarisation's ε₁ first rises through zero at 2.92 eV, but with an ε₂ of 7.2 that is too damped to count as a plasmon. The lowest zero that is sharp, or has little loss, is the plasmon at 13.38 eV.", "Up to 8 eV, the mean ε₂ of the transitions between bands has a local peak of 8.2 at 3.3 eV. For light polarised along a, the ε₂ of the transitions between bands is already over 1 at 0.3 eV, the lowest energy that is looked at, so no onset is given. A clear window, in which it stays under 1 just above the plasmon, is looked for only where the plasmon lies under 5 eV.", "At 633 nm, by axis, ε is −8.7 + 16i along a, −0.47 + 8.8i along b and −2.4 + 13i along c. Depending on the polarisation, it reflects 63% along a, 41% along b and 51% along c, a contrast of 22 points.", "The absorption of a small sphere of it in water has no strong, clear peak between 0.5 and 5 eV, but rises to 54 μm² per μm³ by 5 eV. The sphere's plasmon needs ε₁ near −3.5 and a small ε₂.", "From 6.07 eV to 8 eV, the highest that is looked at, ε₁ is negative for one polarisation and positive for another, and that is the widest of several such stretches. But to count as hyperbolic it has to be larger in size than ε₂ in both, and no such range is 0.05 eV wide. Within that stretch it comes nearest at 7.70 eV, where ε is −0.92 + 4.6i along a, 0.34 + 5.2i along b and 0.91 + 4.5i along c.", "The remaining notes are on the crystal's structure and ground state.", "Another structure of this formula, one from OQMD in space group Pmmm, lies 33 meV per atom below the crystal."]}, "run_times": {"this_property": ["r²SCAN single point with independent-particle optics (11 atoms, 240 k-points, 187 bands, k·p interpolation between the k-points): 5.9 min on 4 vCPUs (Intel Xeon)."]}}